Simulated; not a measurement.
{"formula": "Ti6O2N", "space_group": "Pnnm", "property": "relaxed structure and formation energy", "method": {"name": "r²SCAN", "program": "dft", "known_error": "On compounds other than oxides and halides in our tests, it missed measured formation enthalpies by 0.06 eV per atom and volumes by 1.6% on average. Its competing phases and elements may have used any of our builds. Put on one zero, their energies agreed within 0.13 meV per atom in nine of ten, but about one magnetic run in fifty ended in another state."}, "notes": ["A learned potential took the relaxation's first steps, and DFT finished it. No distortion of lower symmetry was looked for, except any that an order of spins or orbitals brings, so the crystal may be unstable against one.", "The hull is built from a list of measured and predicted phases of these elements, in the same method. Most of those were relaxed by a learned potential and then loosely by DFT, which in a few left the potential's cell as it was.", "In our tests the cohesive energies of 22 transition metals missed by 0.4 eV per atom on average, and a compound carries its elements' errors in proportion.", "The states at the Fermi level are averaged over about 0.1 eV.", "A label such as Ti1 counts that element's sites, in the structure's order.", "The formation energy is relative to ω-Ti (lower in r²SCAN than its usual form), O₂ molecules and N₂ molecules.", "Our list of phases has no other structure of this formula, so none was compared."], "structure": {"cell": {"a": 4.744, "b": 5.148, "c": 8.933}, "sites": [["Ti", "4g", 0.2611, 0.175, 0], ["Ti", "8h", 0.2471, 0.1628, 0.3327], ["O", "4e", 0, 0, 0.1605], ["N", "2c", 0, 0.5, 0]], "relaxed_in": "r²SCAN", "before_relaxation": {"source": "a calculated one from the Alexandria database", "space_group": "Pnnm", "cell": {"a": 4.761, "b": 5.184, "c": 8.986}, "sites": [["Ti", "4g", 0.2595, 0.1743, 0], ["Ti", "8h", 0.2483, 0.1622, 0.3332], ["O", "4e", 0, 0, 0.1622], ["N", "2c", 0, 0.5, 0]]}}, "values": {"formation_energy_eV_per_atom": -1.799, "energy_above_hull_meV_per_atom": 11, "cohesive_energy_eV_per_atom": 6.08, "band_gap_eV": 0.0, "states_at_fermi_level_per_eV_per_atom": 0.45, "unenhanced_sommerfeld_coefficient_mJ_per_K2_per_mol_of_atoms": 1.07, "density_g_per_cm3": 5.07, "volume_Å3_per_atom": 12.12, "magnetic_order": "none", "dimensions_of_bonding": 3, "is_polar": false, "nearest_neighbours_Å": {"Ti–N": 2.08, "Ti–O": 2.1}, "neighbours": {"Ti1": "1 N at 2.08 Å, 2 O at 2.10 Å and 12 Ti at 2.87 to 3.06 Å", "Ti2": "1 N at 2.09 Å, 2 O at 2.11 Å and 12 Ti at 2.87 to 3.03 Å", "O": "6 Ti (2 at 2.10 and 4 at 2.11 Å) [OTi₆ octahedron, angles 86 to 94°]", "N": "6 Ti (2 at 2.08 and 4 at 2.09 Å) [NTi₆ octahedron]"}, "lowest_mixture_of_other_formulas": [{"formula": "Ti2O", "space_group": "Pnnm", "share_of_atoms": 0.667, "formation_energy_eV_per_atom": -1.986, "structure_is_by_analogy": true}, {"formula": "Ti2N", "space_group": "P4_2/mnm", "share_of_atoms": 0.333, "formation_energy_eV_per_atom": -1.458, "structure_is_from": "the Materials Project"}], "energy_above_that_mixture_meV_per_atom": 11}, "notes_on_the_results": {"notes": ["Through its 2 O and 1 N, Ti1 shares edges with 3 Ti, and corners with 9 Ti (Ti–N/O–Ti 89 to 180°). Through its 2 O and 1 N, Ti2 shares an edge with 1 Ti, and corners with 13 Ti (Ti–O/N–Ti 86 to 180°).", "The relaxed crystal is itself among the listed phases, one from Alexandria.", "No lower state came from starting with parallel or opposed spins."]}, "run_times": {"relaxation_and_ground_state": ["The learned potential PET-MAD, first guess at the structure, which DFT may not use (18 atoms): 10 s on 4 vCPUs (Intel Xeon).", "r²SCAN single point, 2 runs (18 atoms): 15 s (150 k-points, light settings) and 22 s (48 k-points, spin-polarised) on 4 vCPUs (AMD EPYC).", "r²SCAN single point, 10 runs (18 atoms): from 7 s to 18 s (both of those: 150 k-points, spin-polarised, light settings) on 16 vCPUs (AMD EPYC), summing to 2.2 min.", "r²SCAN relaxation (18 atoms, 180 k-points, 6 steps): 14 s on 16 vCPUs (AMD EPYC).", "r²SCAN single point with band energies (18 atoms, 216 k-points, bands at 195 k-points): 22 s on 16 vCPUs (AMD EPYC).", "Together these used 47 vCPU-minutes."]}}